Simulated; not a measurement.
{"series": "Core levels after adsorption of water and the alcohols, ROH, on chlorinated rutile TiO₂(110), with 2.6 terminal Cl and 2.6 bridging Cl per nm²", "what_changes": "the group R", "about": "These values are gathered from the members' own records, and the series may have further members that aren't given here. A pair of members is compared in the methods that have both. The methods disagree on it if two put it in opposite orders, each by more than any stated margin, and it's otherwise too close to tell if one is within that margin. Signs are counted likewise. A percentage is null where the mean size is within the margin. Agreement between methods doesn't show that they're right.", "quantities": [{"quantity": "O 1s binding energy from the clean face's vacuum level, in eV", "methods_and_checks": ["Plane-wave PAW DFT in VASP 6.6.1, as the difference of total energies with and without a core hole, corrected on a surface for the hole's periodic images. Each functional takes the same structure, which r²SCAN+rVV10 in our DFT code relaxed, mostly from a learned potential's proposal. Each element's binding energies are tied to one measured line, so the functionals' agreement on their size shows little, and it's their changes between members that test them. The runs have a frozen core, and on our test molecules r²SCAN's 2p shifts of Al, Si, P and S were on average 6 to 7% larger than all-electron PySCF's, by up to 0.6 eV, and some metals' were off by as large a share or more. A small shift whose initial- and final-state parts nearly cancel can be off by a larger one. A member with unlike atoms of an element gives the sort that its note names. Unless the quantity names an element, that atom can be of another element from one member to the next, as the one that binds comes first. Outside metals each face has its own zero, its vacuum level, so a change of binding energy between faces includes that of their potentials, and spectra wouldn't show it as it stands. Members can differ in their site and coverage, and their own records have the known errors."], "members": [{"member": "MeOH", "note": "1s of O in MeOH, bonded to H and C, and to Ti of the surface; its own record has a doubt; its sort is unchecked against measurements", "r²SCAN": 539.36, "HSE06": 539.42, "PBEsol": 539.25}, {"member": "EtOH", "note": "1s of O in EtOH, bonded to H and C, and to Ti of the surface; its own record has a doubt; its sort is unchecked against measurements", "r²SCAN": 539.15, "HSE06": 539.22, "PBEsol": 539.04}], "agreement": {"margin": 0.1, "all methods": {"on_each_member's_sign": {"agree": 2, "disagree": 0}, "on_each_pair's_order": {"agree": 1, "disagree": 0}}, "HSE06 against r²SCAN": {"on_each_member's_sign": {"agree": 2, "disagree": 0}, "on_each_pair's_order": {"agree": 1, "disagree": 0}, "mean_difference": 0.065, "mean_absolute_difference_as_percent_of_the_mean_size": 0.0, "mean_absolute_difference_in_changes_between_members_as_percent_of_their_mean_size": 4.8}, "PBEsol against r²SCAN": {"on_each_member's_sign": {"agree": 2, "disagree": 0}, "on_each_pair's_order": {"agree": 1, "disagree": 0}, "mean_difference": -0.11, "mean_absolute_difference_as_percent_of_the_mean_size": 0.0, "mean_absolute_difference_in_changes_between_members_as_percent_of_their_mean_size": 0.0}}}, {"quantity": "shift of the named atom's line from the free molecule's, in eV", "methods_and_checks": ["Plane-wave PAW DFT in VASP 6.6.1, as the difference of total energies with and without a core hole, corrected on a surface for the hole's periodic images. Each functional takes the same structure, which r²SCAN+rVV10 in our DFT code relaxed, mostly from a learned potential's proposal. Each element's binding energies are tied to one measured line, so the functionals' agreement on their size shows little, and it's their changes between members that test them. The runs have a frozen core, and on our test molecules r²SCAN's 2p shifts of Al, Si, P and S were on average 6 to 7% larger than all-electron PySCF's, by up to 0.6 eV, and some metals' were off by as large a share or more. A small shift whose initial- and final-state parts nearly cancel can be off by a larger one. A member with unlike atoms of an element gives the sort that its note names. Unless the quantity names an element, that atom can be of another element from one member to the next, as the one that binds comes first. Outside metals each face has its own zero, its vacuum level, so a change of binding energy between faces includes that of their potentials, and spectra wouldn't show it as it stands. Members can differ in their site and coverage, and their own records have the known errors."], "members": [{"member": "MeOH", "note": "1s of O in MeOH, bonded to H and C, and to Ti of the surface; counted from free MeOH's O bonded to H and C; its own record has a doubt; its sort is unchecked against measurements", "r²SCAN": 0.26, "HSE06": 0.32, "PBEsol": 0.07}, {"member": "EtOH", "note": "1s of O in EtOH, bonded to H and C, and to Ti of the surface; counted from free EtOH's O bonded to H and C; its own record has a doubt; its sort is unchecked against measurements", "r²SCAN": 0.39, "HSE06": 0.46, "PBEsol": 0.21}], "agreement": {"margin": 0.1, "all methods": {"on_each_member's_sign": {"agree": 1, "disagree": 0, "too_close_to_tell": 1}, "on_each_pair's_order": {"agree": 1, "disagree": 0}}, "HSE06 against r²SCAN": {"on_each_member's_sign": {"agree": 2, "disagree": 0}, "on_each_pair's_order": {"agree": 1, "disagree": 0}, "mean_difference": 0.065, "mean_absolute_difference_as_percent_of_the_mean_size": 20.0, "mean_absolute_difference_in_changes_between_members_as_percent_of_their_mean_size": 7.7}, "PBEsol against r²SCAN": {"on_each_member's_sign": {"agree": 1, "disagree": 0, "too_close_to_tell": 1}, "on_each_pair's_order": {"agree": 1, "disagree": 0}, "mean_difference": -0.185, "mean_absolute_difference_as_percent_of_the_mean_size": 56.9, "mean_absolute_difference_in_changes_between_members_as_percent_of_their_mean_size": 7.7}}}, {"quantity": "C 1s binding energy from the clean face's vacuum level, in eV", "methods_and_checks": ["Plane-wave PAW DFT in VASP 6.6.1, as the difference of total energies with and without a core hole, corrected on a surface for the hole's periodic images. Each functional takes the same structure, which r²SCAN+rVV10 in our DFT code relaxed, mostly from a learned potential's proposal. Each element's binding energies are tied to one measured line, so the functionals' agreement on their size shows little, and it's their changes between members that test them. The runs have a frozen core, and on our test molecules r²SCAN's 2p shifts of Al, Si, P and S were on average 6 to 7% larger than all-electron PySCF's, by up to 0.6 eV, and some metals' were off by as large a share or more. A small shift whose initial- and final-state parts nearly cancel can be off by a larger one. A member with unlike atoms of an element gives the sort that its note names. Unless the quantity names an element, that atom can be of another element from one member to the next, as the one that binds comes first. Outside metals each face has its own zero, its vacuum level, so a change of binding energy between faces includes that of their potentials, and spectra wouldn't show it as it stands. Members can differ in their site and coverage, and their own records have the known errors."], "members": [{"member": "MeOH", "note": "1s of C in MeOH, bonded to 3 H and O; its own record has a doubt; its sort is unchecked against measurements", "r²SCAN": 292.61, "HSE06": 292.69, "PBEsol": 292.41}, {"member": "EtOH", "note": "1s of C in EtOH, bonded to 2 H, O and C; its own record has a doubt; its sort is unchecked against measurements", "r²SCAN": 292.57, "HSE06": 292.67, "PBEsol": 292.41}], "agreement": {"margin": 0.1, "all methods": {"on_each_member's_sign": {"agree": 2, "disagree": 0}, "on_each_pair's_order": {"agree": 0, "disagree": 0, "too_close_to_tell": 1}}, "HSE06 against r²SCAN": {"on_each_member's_sign": {"agree": 2, "disagree": 0}, "on_each_pair's_order": {"agree": 0, "disagree": 0, "too_close_to_tell": 1}, "mean_difference": 0.09, "mean_absolute_difference_as_percent_of_the_mean_size": 0.0, "mean_absolute_difference_in_changes_between_members_as_percent_of_their_mean_size": null}, "PBEsol against r²SCAN": {"on_each_member's_sign": {"agree": 2, "disagree": 0}, "on_each_pair's_order": {"agree": 0, "disagree": 0, "too_close_to_tell": 1}, "mean_difference": -0.18, "mean_absolute_difference_as_percent_of_the_mean_size": 0.1, "mean_absolute_difference_in_changes_between_members_as_percent_of_their_mean_size": null}}}, {"quantity": "shift from the substrate's own line, of a surface atom that the species has changed, in eV", "methods_and_checks": ["Plane-wave PAW DFT in VASP 6.6.1, as the difference of total energies with and without a core hole, corrected on a surface for the hole's periodic images. Each functional takes the same structure, which r²SCAN+rVV10 in our DFT code relaxed, mostly from a learned potential's proposal. Each element's binding energies are tied to one measured line, so the functionals' agreement on their size shows little, and it's their changes between members that test them. The runs have a frozen core, and on our test molecules r²SCAN's 2p shifts of Al, Si, P and S were on average 6 to 7% larger than all-electron PySCF's, by up to 0.6 eV, and some metals' were off by as large a share or more. A small shift whose initial- and final-state parts nearly cancel can be off by a larger one. A member with unlike atoms of an element gives the sort that its note names. Unless the quantity names an element, that atom can be of another element from one member to the next, as the one that binds comes first. Outside metals each face has its own zero, its vacuum level, so a change of binding energy between faces includes that of their potentials, and spectra wouldn't show it as it stands. Members can differ in their site and coverage, and their own records have the known errors."], "members": [{"member": "MeOH", "note": "2p3/2 of surface Ti bonded to 5 O, and to O of the species; its own record has a doubt; its sort is unchecked against measurements. Its energy was slow to settle, probably as electrons drifted into a level that the hole pulls down, so every functional's value may include some or all of that transfer.", "HSE06": 0.1, "PBEsol": 0.11}, {"member": "EtOH", "note": "2p3/2 of surface Ti bonded to 5 O, and to O of the species; its own record has a doubt; its sort is unchecked against measurements. Its energy was slow to settle, probably as electrons drifted into a level that the hole pulls down, so every functional's value may include some or all of that transfer.", "HSE06": 0.11, "PBEsol": 0.11}]}]}